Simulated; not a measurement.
{"property": "hyperfine couplings of a paramagnetic defect, as ESR and ENDOR would see them", "host": "α-quartz SiO₂", "formula": "SiO2", "defect": "B on a site of Si next to an interstitial F", "symbol": "B_Si–F_i", "charge": -1, "spin_S": "1/2", "method": "Every coupling is calculated by DFT, and not measured, in the plane-wave PAW program VASP 6.6.1 (a patched build), with the tensors as in Szász, Hornos, Marsman and Gali (Phys. Rev. B 88, 075202). Each is under its method's name: the screened hybrid HSE06; DD-PBE0, an unscreened hybrid with a share of 1/ε∞ = 0.417 of exact exchange (with ε∞ from r²SCAN in our DFT code); the meta-GGA r²SCAN; or the GGA PBEsol. With less exact exchange a trapped carrier tends to spread further. The cell has 144 sites, on r²SCAN's lattice from our DFT code, with the Γ point alone, a cutoff of 400 eV and the PAW files B, F, O and Si_GW. The starting structure and the spin came from an earlier search over sites, shapes and spins, in r²SCAN and HSE06 in our DFT code. HSE06 relaxed it at that spin, aiming at forces under 0.05 eV/Å. Each method was then made self-consistent at that one structure and spin, from HSE06's orbitals. The contact term includes VASP's perturbative term for the core's polarisation at B, F and O, which VASP finds with a GGA's potential in every method. It leaves out the frozen core's polarisation at Si. The calculation is scalar-relativistic, with no spin–orbit coupling, and so has no g shift and no orbital term. It has no vibrations either. Nuclear spins, moments and abundances are from EasySpin's table, after Stone (IAEA INDC(NDS)-0658 and 0650).", "lab_check": "For nuclei other than transition-metal guests' own, the method passed its check against 73 measured couplings of 45 centres: HSE06's median error in a coupling's size was 7%, with 65 within 30%. DD-PBE0's was 7%, r²SCAN's 10% and PBEsol's 19%. HSE06's median error in 16 measured quadrupole couplings' sizes was 8%, and 58 of 71 centres had the point group of their source's model. Signs weren't checked, and many of the measured values were read from abstracts or from others' tables. Another 8 measured centres have no finished calculation.", "known_error": "In tests in HSE06 on a few centres, the largest coupling of the atom with the most spin changed by up to 7% in a cell twice as large (5 centres, in SiC, AlN, Si₃N₄ and HfO₂), by up to 3% with a higher cutoff and finer grids (9 centres), and by under 1% when relaxed further (10). In the first two of those tests, weaker couplings changed by up to 11% and 6%. All of those were at the Γ point. For five more centres in smaller cells of InGaZnO₄, In₂O₃ and ZnO, three of them at a mean-value point, the higher cutoff and finer grids changed none by over 4%. In narrower gaps the spin reaches further, and the errors are larger: for Se⁺ in Si, in PBEsol, 512 sites on a mesh changed the nearest Si's coupling by about 20%, and a weaker one by over a factor of two. Each PAW file was tested on a few small radicals or free ions, against all-electron X2C in PySCF in the same functional, with the coupling's operator by our own code. Each isotope below has VASP's error in a for the worst test with s-like spin, and for the worst with pure p or d spin, whose a comes from polarisation alone, where there was such a test. Those errors are percentages of the all-electron HSE06 value, and a positive one lies on the side away from zero. With p or d spin, much of r²SCAN's and PBEsol's difference from HSE06 in a is this error in the core's treatment, so b and the atoms' spins compare the functionals more fairly. The field gradients weren't tested in that way. Quadrupole couplings of B, Zn, Ga, Ge and In may be somewhat off. Searching 61 defects again, with three times the random moves, found a lower state at 7 of their 183 stable charges (4%).", "definitions": "Couplings are for H = S·A·I, with the state's whole spin S, and include the sign of the isotope's magnetic moment. The isotropic part a is the contact term. The axial part b is half of the dipolar principal value of largest size, so an axial tensor has a + 2b along its axis and a − b across it. At g = 2, 28.0 MHz splits a line by 1 mT. Vzz is the electric field gradient's principal value of largest size, and η is |Vxx − Vyy|/|Vzz|. In the methods other than HSE06, b and Vzz are from the principal values whose axes lie nearest to HSE06's. An atom's spin is the net spin, in electrons, of all the space that is nearer to it than to any other atom, so a vacancy's is shared among its neighbours. The parts by angular momentum are those within its PAW sphere, which misses much of a diffuse orbital and can take in some of a neighbour's. Places are in Å from the defect's middle. They and the axes are in the Cartesian frame of the primitive cell below. A small v is a vacancy.", "structure_in_HSE06": {"in_words": "One O lies between the sites, with 2 Si at 1.66 to 1.84 Å and 1 O at 2.01 Å. One B lies 0.62 Å from a 4-fold site of Si, with 3 O at 1.36 to 1.37 Å. One F lies 0.91 Å from a 2-fold site of O, with 1 Si at 1.64 Å.", "atoms_as_element_x_y_z_spin": ["O -0.34 -0.58 1.56 0.51", "B -0.85 0.76 -1.35 0.00", "F 1.18 -0.18 -0.20 0.00", "O -1.36 1.54 -0.37 0.00", "O -1.42 -0.46 -1.57 0.00", "O 0.13 1.19 -2.21 0.00", "Si 0.94 -1.39 0.88 -0.01", "Si -1.33 -1.70 2.62 -0.01", "O 0.11 -2.43 2.16 0.50"]}, "spin_on_all_atoms_by_element": {"HSE06": {"B": 0.0, "F": 0.0, "O": 1.02, "Si": -0.03}, "DD-PBE0": {"B": 0.0, "F": 0.0, "O": 1.03, "Si": -0.03}, "r²SCAN": {"B": 0.0, "F": 0.0, "O": 1.02, "Si": -0.02}, "PBEsol": {"B": 0.0, "F": 0.01, "O": 1.0, "Si": -0.01}}, "isotopes": {"¹⁷O": {"I": "5/2", "γ/2π_MHz/T": -5.774, "Q_barn": -0.0256, "natural_abundance_percent": 0.038, "tests_on_radicals": {"with s-like spin": {"all_electron_a_in_HSE06_MHz": -275, "VASP's_error_percent": {"HSE06": 3, "r²SCAN": 15, "PBEsol": 6}}, "with pure p spin": {"all_electron_a_in_HSE06_MHz": -58.8, "VASP's_error_percent": {"HSE06": 5, "r²SCAN": 69, "PBEsol": 19}}, "VASP's_error_in_b_in_HSE06_percent": 2}}, "¹⁹F": {"I": "1/2", "γ/2π_MHz/T": 40.078, "natural_abundance_percent": 100.0, "tests_on_radicals": {"with s-like spin": {"all_electron_a_in_HSE06_MHz": 999, "VASP's_error_percent": {"HSE06": -1, "r²SCAN": 7, "PBEsol": 0}}, "with pure p spin": {"all_electron_a_in_HSE06_MHz": 153, "VASP's_error_percent": {"HSE06": 32, "r²SCAN": 205, "PBEsol": 59}}, "VASP's_error_in_b_in_HSE06_percent": 1}}, "¹¹B": {"I": "3/2", "γ/2π_MHz/T": 13.663, "Q_barn": 0.04059, "natural_abundance_percent": 80.1, "tests_on_radicals": {"with s-like spin": {"all_electron_a_in_HSE06_MHz": 375, "VASP's_error_percent": {"HSE06": 1, "r²SCAN": 2, "PBEsol": 4}}, "with pure p spin": {"all_electron_a_in_HSE06_MHz": -22.0, "VASP's_error_percent": {"HSE06": 99, "r²SCAN": -81, "PBEsol": 5}}, "VASP's_error_in_b_in_HSE06_percent": 2}}, "²⁹Si": {"I": "1/2", "γ/2π_MHz/T": -8.465, "natural_abundance_percent": 4.6832, "tests_on_radicals": {"with s-like spin": {"all_electron_a_in_HSE06_MHz": -416, "VASP's_error_percent": {"HSE06": 1, "r²SCAN": -5, "PBEsol": 2}}, "with pure p spin": {"all_electron_a_in_HSE06_MHz": -145, "VASP's_error_percent": {"HSE06": 3, "r²SCAN": -15, "PBEsol": 8}}, "VASP's_error_in_b_in_HSE06_percent": -1}}}, "about_the_shells": "No symmetry was imposed on the runs. The approximate point group has those of the crystal's operations that keep the nearby atoms within 0.07 Å (0.2 Å in a flexible network, if its bonds match), and the main spins and their couplings within 15%, in HSE06 or on a mesh if one was run. Spins and tensors are averaged over it, since the supercell and its k-point often have less symmetry than the defect. Where they split like nuclei by more than that, the group found is too low. A shell is the nuclei of one element that lie about as far from the defect's middle and whose principal values match within about 5% of the largest, by symmetry or by chance. Its values are their mean, and its place, neighbours and axis are those of one of them. Only the defect's own atoms, those with the most spin and the most strongly coupled are given, and none that lies nearly as close to the defect's image in the next cell. The values are for one frozen structure, whose spin can be gathered on fewer atoms than ESR finds. A real centre that hops or tunnels between like distortions shows their average, and one on another of the host's sites may differ.", "approximate_point_group": "C1", "shells": [{"nucleus": "¹⁷O", "count": 1, "role": "the defect's own and the one with the most spin in HSE06", "place_Å": "-0.34 -0.58 1.56", "neighbours": "2 Si at 1.66 to 1.84 Å", "spin_on_each_atom": {"HSE06": 0.512, "DD-PBE0": 0.521, "r²SCAN": 0.508, "PBEsol": 0.496}, "spin_in_its_sphere_in_HSE06": {"s": 0.006, "p": 0.442}, "isotropic_a_MHz": {"HSE06": -10.6, "DD-PBE0": -14.3, "r²SCAN": -45.1}, "core's_part_of_a_in_HSE06_MHz": 74.1, "axial_b_MHz": {"HSE06": -86.7, "DD-PBE0": -89.1, "r²SCAN": -86.0, "PBEsol": -81.1}, "principal_values_in_HSE06_MHz": [-184, 76.3, 75.9], "axis_of_b_in_HSE06": "-0.23 0.88 -0.42", "quadrupole_coupling_eQVzz/h_MHz": {"HSE06": -7.89, "DD-PBE0": -8.23, "r²SCAN": -7.72, "PBEsol": -7.19}, "η_in_HSE06": 0.98}, {"nucleus": "¹⁹F", "count": 1, "role": "the defect's own", "place_Å": "1.18 -0.18 -0.20", "from_the_nearest_atom_with_the_most_spin_Å": 2.36, "neighbours": "1 Si at 1.64 Å", "spin_on_each_atom": {"HSE06": 0.003, "DD-PBE0": 0.002, "r²SCAN": 0.004, "PBEsol": 0.006}, "spin_in_its_sphere_in_HSE06": {"p": 0.003}, "isotropic_a_MHz": {"HSE06": 1.38, "DD-PBE0": -0.1, "r²SCAN": 3.33, "PBEsol": 1.49}, "core's_part_of_a_in_HSE06_MHz": -3.93, "axial_b_MHz": {"HSE06": 8.96, "DD-PBE0": 7.23, "r²SCAN": 11.7, "PBEsol": 14.5}, "principal_values_in_HSE06_MHz": [19.3, -8.68, -6.49], "axis_of_b_in_HSE06": "0.77 -0.36 -0.53"}, {"nucleus": "¹¹B", "count": 1, "role": "the defect's own", "place_Å": "-0.85 0.76 -1.35", "from_the_nearest_atom_with_the_most_spin_Å": 3.24, "neighbours": "3 O at 1.36 to 1.37 Å", "spin_on_each_atom": {"HSE06": 0.0, "DD-PBE0": 0.0, "r²SCAN": 0.0, "PBEsol": 0.0}, "isotropic_a_MHz": {"HSE06": -0.09, "DD-PBE0": -0.09, "r²SCAN": -0.12, "PBEsol": -0.12}, "core's_part_of_a_in_HSE06_MHz": 0.0, "axial_b_MHz": {"HSE06": 0.51, "DD-PBE0": 0.51, "r²SCAN": 0.51, "PBEsol": 0.51}, "principal_values_in_HSE06_MHz": [0.93, -0.65, -0.55], "axis_of_b_in_HSE06": "0.15 -0.41 0.90", "quadrupole_coupling_eQVzz/h_MHz": {"HSE06": 3.33, "DD-PBE0": 3.49, "r²SCAN": 3.33, "PBEsol": 3.01}, "η_in_HSE06": 0.07}, {"nucleus": "¹⁷O", "count": 1, "place_Å": "0.11 -2.43 2.16", "from_the_nearest_atom_with_the_most_spin_Å": 2.01, "neighbours": "2 Si at 1.68 to 1.85 Å", "spin_on_each_atom": {"HSE06": 0.502, "DD-PBE0": 0.509, "r²SCAN": 0.499, "PBEsol": 0.488}, "spin_in_its_sphere_in_HSE06": {"s": 0.006, "p": 0.435}, "isotropic_a_MHz": {"HSE06": -12.1, "DD-PBE0": -16.3, "r²SCAN": -45.7}, "core's_part_of_a_in_HSE06_MHz": 73.1, "axial_b_MHz": {"HSE06": -85.2, "DD-PBE0": -87.4, "r²SCAN": -84.6, "PBEsol": -79.9}, "principal_values_in_HSE06_MHz": [-183, 73.2, 73.0], "axis_of_b_in_HSE06": "-0.12 0.96 -0.24", "quadrupole_coupling_eQVzz/h_MHz": {"HSE06": 7.64, "DD-PBE0": 7.86, "r²SCAN": 7.38, "PBEsol": 7.09}, "η_in_HSE06": 0.9}, {"nucleus": "²⁹Si", "count": 1, "place_Å": "0.94 -1.39 0.88", "from_the_nearest_atom_with_the_most_spin_Å": 1.66, "neighbours": "1 F at 1.64 Å and 4 O at 1.64 to 1.85 Å", "spin_on_each_atom": {"HSE06": -0.012, "DD-PBE0": -0.017, "r²SCAN": -0.012, "PBEsol": -0.006}, "spin_in_its_sphere_in_HSE06": {"s": -0.006, "p": -0.006, "d": 0.002}, "isotropic_a_MHz": {"HSE06": 57.3, "DD-PBE0": 70.4, "r²SCAN": 49.6, "PBEsol": 38.1}, "axial_b_MHz": {"HSE06": -2.21, "DD-PBE0": -2.5, "r²SCAN": -2.03, "PBEsol": -1.72}, "principal_values_in_HSE06_MHz": [60.1, 58.9, 52.9], "axis_of_b_in_HSE06": "-0.40 0.92 -0.05"}, {"nucleus": "²⁹Si", "count": 1, "place_Å": "-1.33 -1.70 2.62", "from_the_nearest_atom_with_the_most_spin_Å": 1.84, "neighbours": "5 O at 1.64 to 1.84 Å", "spin_on_each_atom": {"HSE06": -0.012, "DD-PBE0": -0.016, "r²SCAN": -0.011, "PBEsol": -0.006}, "spin_in_its_sphere_in_HSE06": {"s": -0.006, "p": -0.006, "d": 0.002}, "isotropic_a_MHz": {"HSE06": 55.5, "DD-PBE0": 68.0, "r²SCAN": 48.2, "PBEsol": 36.9}, "axial_b_MHz": {"HSE06": -2.07, "DD-PBE0": -2.35, "r²SCAN": -1.9, "PBEsol": -1.6}, "principal_values_in_HSE06_MHz": [58.2, 57.0, 51.4], "axis_of_b_in_HSE06": "-0.40 0.87 -0.27"}], "agreement_between_methods": {"about": "Each is against HSE06. The overlap is 1 − Σ|s − s′|/Σ(|s| + |s′|) over all atoms, and is 1 where their spins are the same. The counts and the mean are over the shells above that have a principal value of 5 MHz or more in HSE06, and the mean is of the changes' sizes, in the principal value whose axis lies nearest to that of HSE06's largest.", "DD-PBE0": {"overlap_of_the_atoms'_spins": 0.99, "shells_with_the_same_sign_of_a": "4 of 5", "same_strongest_shell": true, "mean_change_in_the_largest_principal_value_percent": 16}, "r²SCAN": {"overlap_of_the_atoms'_spins": 0.99, "shells_with_the_same_sign_of_a": "5 of 5", "same_strongest_shell": true, "mean_change_in_the_largest_principal_value_percent": 20}, "PBEsol": {"overlap_of_the_atoms'_spins": 0.97, "shells_with_the_same_sign_of_a": "5 of 5", "same_strongest_shell": true, "mean_change_in_the_largest_principal_value_percent": 29}}, "host_crystal": {"space_group": "P3_221", "primitive_cell_Å": ["4.9192 0.0000 0.0000", "-2.4596 4.2602 0.0000", "0.0000 0.0000 5.4160"], "supercell_matrix": [[-2, 1, 0], [-2, -3, 0], [2, 1, 2]], "nearest_image_Å": 13}, "run_times": ["a rough start in PBEsol or PBEsol+U, an HSE06 relaxation, and the couplings in HSE06 and then in the three other methods, in VASP (145 atoms): 6,147 s on 16 vCPUs (AMD EPYC)."]}